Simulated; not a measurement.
{"formula": "Pb2VO2(SeO3)2Cl", "space_group": "P2_1", "property": "an insulator's quasiparticle gap, as photoemission measures it", "method": {"name": "G₀W₀, starting from the crystal as relaxed in r²SCAN", "program": "dft", "settings": {"start": "r²SCAN"}, "as_run": ["G₀W₀ from r²SCAN, by the DFT code, on the structure that r²SCAN relaxed in the DFT code, with the screening's full dependence on frequency and without spin–orbit coupling or phonons."], "by_quantity": ["band gap, least direct gap: G₀W₀ from r²SCAN"], "in_general": "One step of many-body perturbation theory corrects a starting functional's band edges for screened exchange and correlation. Excitons, phonons and spin–orbit coupling, which usually lower absorption edges, are left out. Started from r²SCAN it averaged 0.1 eV above 24 simple solids' measured gaps, and started from HSE06 0.3, scattering by 0.2. Those tests extrapolated the basis, where this calculation takes the DFT code's correction for it, and their errors needn't hold where compact d or f levels form a band edge. The DFT code calculates the quasiparticle levels. Our own scripts extrapolate them in k-points, apply the DFT code's correction for the incomplete basis, interpolate the corrections onto the crystal's denser bands, and for heavy atoms may estimate spin–orbit coupling from its effect in r²SCAN."}, "notes": ["G₀W₀ from r²SCAN, by the DFT code, on the structure that r²SCAN relaxed in the DFT code, with the screening's full dependence on frequency and without spin–orbit coupling or phonons."], "caution": "Some of these results are doubtful; see the notes after them.", "structure": {"cell": {"a": 8.404, "b": 5.297, "c": 10.774, "beta": 112.11}, "sites": [["Pb", "2a", 0.1771, 0, 0.1862], ["Pb", "2a", 0.2982, 0.4585, 0.5028], ["V", "2a", 0.3517, 0.4724, 0.94], ["Se", "2a", 0.1265, 0.963, 0.8052], ["Se", "2a", 0.4897, 0.4534, 0.2737], ["Cl", "2a", 0.1212, 0.9408, 0.4424], ["O", "2a", 0.0864, 0.4136, 0.2555], ["O", "2a", 0.1352, 0.2333, 0.8939], ["O", "2a", 0.1843, 0.7366, 0.934], ["O", "2a", 0.3268, 0.3848, 0.127], ["O", "2a", 0.3341, 0.5108, 0.7862], ["O", "2a", 0.4188, 0.709, 0.334], ["O", "2a", 0.4409, 0.2278, 0.3698], ["O", "2a", 0.4734, 0.1547, 0.969]], "relaxed_in": "r²SCAN", "starting_structure": "a measured one from the Crystallography Open Database"}, "values": {"band_gap_by_G₀W₀_from_r²SCAN_in_eV": 3.03, "least_direct_gap_by_G₀W₀_from_r²SCAN_in_eV": 3.08, "excess_of_the_least_direct_gap_over_the_band_gap_by_G₀W₀_from_r²SCAN_in_eV": 0.05}, "notes_on_the_results": {"notes": ["Band gap by G₀W₀: 3.03 eV, indirect, from a point near k = (0, 0.33, 0.5) to Γ. The least direct gap is 3.08 eV, at the zone-boundary point k = (0, 0, 0.5). Other k-points, in another valley or along a flat band, lie so near an edge in energy that whether the gap is direct is too close to tell. Taken at face value, the valence band is 0.02 eV lower at a point near k = (0, 0.33, 0) than at a point near k = (0, 0.33, 0.5), and the conduction band is about as high at the zone-boundary point k = (0, 0, 0.5) as at Γ. Here k is in the reciprocal axes of the conventional cell.", "In r²SCAN, G₀W₀'s two edge states lie 1.61 eV apart. With bare exact exchange in place of r²SCAN's exchange and correlation they would lie 12.2 eV apart, so screening takes back 9.2 eV. The quasiparticles' weights Z are 0.77 at the top and 0.72 at the bottom.", "Convergence: 18 k-points, with the screening and the empty bands cut off at 100 eV, give an unconverged 3.36 eV between the final edge states. Extrapolating the mesh, from 9 and 18 points, changes that by −0.02 eV. The DFT code's own correction for the incomplete basis, taken from two further runs on that finer mesh, one without it and one with it and with the program's own choice of bands and screening cutoff, changes those states' separation by −0.32 eV. An edge lies between the mesh's points, where the correction is interpolated. The numerical error is about ±0.25 eV, mostly from the basis. That error's share from the basis isn't measured for this crystal, but is taken as 40% of the correction, and at least 0.25 eV.", "The compact d levels of V converge very slowly with the basis in GW, so where they form a band edge, the gap rests on the DFT code's correction for that basis, and may be off by a few tenths of an eV. But its accuracy isn't established for V, where the error may be larger. Spin–orbit coupling changes r²SCAN's gap by under 0.02 eV."], "on_the_method": {"caveats": ["The compact d levels of V converge very slowly with the basis in GW, so where they form a band edge, the gap rests on the DFT code's correction for that basis, and may be off by a few tenths of an eV. But its accuracy isn't established for V, where the error may be larger.", "An edge lies between the mesh's points, where the correction is interpolated. The numerical error is about ±0.25 eV, mostly from the basis. That error's share from the basis isn't measured for this crystal, but is taken as 40% of the correction, and at least 0.25 eV."], "uncertainty_of_the_calculation": {"band gap": "0.25 eV"}}}, "run_times": {"this_calculation": ["G₀W₀@r²SCAN quasiparticle energies with their ground state (28 atoms, 9 k-points, 1,137 bands, 100 eV screening cutoff): 49 s on 16 vCPUs (Intel Xeon).", "G₀W₀@r²SCAN quasiparticle energies with their ground state (28 atoms, 18 k-points, 1,137 bands, 100 eV screening cutoff): 38 s on 60 vCPUs (Intel Xeon).", "G₀W₀@r²SCAN quasiparticle energies without the basis correction, with their ground state (28 atoms, 18 k-points, 1,137 bands, 100 eV screening cutoff): 3.4 min on 16 vCPUs (Intel Xeon).", "G₀W₀@r²SCAN quasiparticle energies with the basis correction, with their ground state (28 atoms, 18 k-points, 699 bands, 100 eV screening cutoff): 2.9 min on 16 vCPUs (Intel Xeon).", "r²SCAN single point with band energies, 2 runs (28 atoms, 24 k-points): 29 s (bands at 2 k-points) and 32 s (bands at 6 k-points) on 4 vCPUs (AMD EPYC).", "r²SCAN+SOC single point with band energies (28 atoms, 24 k-points, with a search for the band edges over many further k-points): 44 s on 16 vCPUs (AMD EPYC).", "Together these used 2.8 vCPU-hours."]}}